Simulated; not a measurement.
{"formula": "Ba2YBiO6", "space_group": "Fm-3m", "property": "orbital make-up of the electronic states", "method": {"name": "r²SCAN, with Löwdin's projections of the states", "program": "our DFT code", "known_error": "In our tests on 61 crystals, our DFT code and VASP agreed within 0.05 eV on a centre and 1 point on a share nine times in ten, but another choice of orbitals often changes a share by 10 to 60% of itself, and typically moves a centre by 0.1 eV, or by 0.3 for an early metal's d and 0.7 for a metal's p."}, "notes": ["Our DFT code projects the states on free atoms' orbitals, made orthogonal by Löwdin's method, and our own script averages over energy, so counts and shares are approximate.", "A shell's centre is the mean energy of the middle 80% of its filled states, over all its element's atoms, and its marks are the means around their 10% and 90% points. Its count includes its share of the bonds, so a formally empty shell has one too.", "What a shell has below the lowest energy that is counted, as in the 2s bands of N, O and F, is left out, so its count can be short.", "Energies are from the valence-band top, and states are counted down to −12 eV, or −17 for Ba 5p and Bi 6s. A shell may have gaps between its marks, so its centre is a mean and needn't be a level. Weight in a distant band can pull a mark far out, and the centre too.", "The shares of the highest filled and the lowest empty state are means over any states that are degenerate with them. Those within 0.3 eV can differ, since a flatter band nearby can outweigh that state.", "The rest of the states lies in shells that aren't named, such as most elements' outer s, or in no orbital, as between the atoms. Most metals' empty p shells aren't projected on, so their neighbours' counts and shares take in part of that weight.", "The empty d shell of Ba is projected on for the shares, and not for the counts.", "The d shells of Ba and Y are wide enough to take in part of the neighbours' states, so their weight in the filled states can be too high.", "These states are calculated without spin–orbit coupling, which would split Ba 5p and Bi 6p.", "The remaining notes are on the crystal's structure and ground state.", "A real form can lie above another if it is made at high pressure or temperature. DFT can also misrank two forms, as r²SCAN puts rutile above anatase, and hcp Co above bcc.", "The gap in r²SCAN is typically 20 to 30% too narrow, by our tests."], "values": {"filled_shells": {"Ba 5p": {"electrons_per_atom": 5.9, "centre_eV": -10.81, "lower_mark_eV": -11.0, "upper_mark_eV": -10.6}, "Y 4d": {"electrons_per_atom": 1.4, "centre_eV": -2.19, "lower_mark_eV": -6.0, "upper_mark_eV": -1.1}, "Bi 6s": {"electrons_per_atom": 0.9, "centre_eV": -8.16, "lower_mark_eV": -8.3, "upper_mark_eV": -8.0}, "Bi 6p": {"electrons_per_atom": 1.1, "centre_eV": -3.6, "lower_mark_eV": -4.0, "upper_mark_eV": -2.9}, "O 2p": {"electrons_per_atom": 5.1, "centre_eV": -1.43, "lower_mark_eV": -3.7, "upper_mark_eV": -0.4}}, "shares_within_0.3_eV_of_the_valence_band_top_percent": {"O 2p": 97, "Ba 5d": 2, "the rest": 2}, "shares_within_0.3_eV_of_the_conduction_band_bottom_percent": {"O 2p": 44, "Bi 6s": 31, "Y 4d": 12, "the rest": 13}, "shares_of_the_highest_filled_state_percent": {"O 2p": 99, "the rest": 1}, "shares_of_the_lowest_empty_state_percent": {"O 2p": 40, "Bi 6s": 33, "Y 4d": 17, "the rest": 10}}, "structure": {"cell": {"a": 8.604}, "sites": [["Ba", "8c", 0.25, 0.25, 0.25], ["Y", "4a", 0, 0, 0], ["Bi", "4b", 0.5, 0.5, 0.5], ["O", "24e", 0.2572, 0, 0]], "relaxed_in": "r²SCAN", "starting_structure": "a measured one from the Crystallography Open Database"}, "ground_state": {"method": "r²SCAN", "program": "our DFT code", "energy_above_hull_meV_per_atom": 7, "magnetic_order": "none"}, "notes_on_the_results": {"notes": ["The highest energy at which Ba 5p holds most of the states is −10.65 eV, and the next band begins 2.15 eV above that.", "The remaining notes are on the crystal's structure and ground state.", "The crystal lies 7 meV per atom above another structure of this formula, one built by analogy with a form of Ba₂TbBiO₆, in space group C2/m."]}, "run_times": {"this_property": ["Our DFT code, r²SCAN single point with density of states, 2 runs (10 atoms, 5×5×5 k-mesh, 11×11×11 k-mesh for the density of states): 4 to 8 s each on 16 vCPUs (AMD EPYC).", "Of these, the runs added for the analysis of the shells used 2.1 vCPU-minutes.", "Of these, the runs added for the analysis of the band edges used 64 vCPU-seconds."]}}